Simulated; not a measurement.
{"material": "amorphous Al₀.₇Sc₀.₃O₁.₅ on 4H-SiC", "family": "amorphous insulators on GaN and silicon carbide", "design": {"channel": "4H-SiC", "host": "Al", "guest": "Sc", "share": 0.3, "nitrogen": 0}, "what": "one periodic stack of amorphous Al₀.₇Sc₀.₃O₁.₅ and 4H-SiC(0001), with two interfaces", "formula": "Al31Sc13C120H24O78Si120", "method": "Quenched from the melt with the learned potential PET-MAD, and partly relaxed in r²SCAN with the channel's inner planes held. The barriers use this stack's line-up, HSE06 edges for the channel, and dielectric-dependent PBE0 edges for the vibrating glass. The channel is two mirrored halves, whose backs are capped with hydrogen and face each other across a gap.", "check_against_measurements": {"summary": "Barriers for holes were compared with 18 photoemission values from three groups, mostly of simple oxides on GaN. A change of insulator within one group's values was 0.63 eV off, against 1.03 eV for predicting no change, but among the metal oxides alone it was hardly better than predicting no change. Barriers for electrons failed the same check (1.6 eV off, no better than no change), and oxynitrides, the interface's own dipole and the other properties are unchecked.", "properties": {"barrier for holes": {"bar": "missed, with an error in a change of 0.63 eV, where 0.5 was allowed and predicting no change gives 1.03", "least_change_taken_as_resolved": "0.65 eV"}}, "failed": {"barrier for electrons": "an error in a change of 1.63 eV, against a bar of 0.50 and 1.60 for predicting no change"}}, "known_limit": "Against 12 measured cases on GaN and SiC, ten of this method's conduction edges were within about 0.8 eV, as often high as low. MgO's was about 3 eV too low, and that of an oxide of Al and Ti 1.5 eV too high. So a change in the barrier for electrons between insulators was no better than predicting none.", "caveats": ["By our own rule, a cell is partly crystallised if its cations' strongest Bragg peak is over half a perfect crystal's. Glassy ones have 0.15 to 0.4 of it, and some lie between.", "The hybrid's gaps of these glasses can miss those of real films by about 2 eV either way. Silica's is 9.9 eV against a measured 8.9 (Afanas'ev and Stesmans, 2000), and MgO's barriers on GaN are 2.3 eV for holes and 0.1 for electrons, against a measured 1.2 and 2.8 (Supardan and colleagues, 2019)."], "against_photoemission": "This very pair wasn't compared. In the check's Al₂O₃ on 4H-SiC, the insulator's conduction edge over the channel's valence edge is 0.82 eV below one group's measured value, and the barrier for holes is 0.71 eV above one group's measured value. This design may miss by another amount.", "quench_ps": 13.8, "partly_crystallised": false, "strongest_bragg_peak_of_the_cations": 0.241, "barriers_ev": {"electrons": 1.322, "holes": 2.319}, "r2scan_gap_at_one_k_point_ev": 3.017, "largest_force_left_ev_angstrom": 0.092, "structure_from_learned_potential": {"lattice_angstrom": [[9.228, 5.328, 0.0], [-9.228, 5.328, 0.0], [0.0, 0.0, 44.326]], "sites_fractional": [["Si", 0.9994, 0.5043, 0.6181], ["Si", 0.1685, 0.8373, 0.6201], ["Si", 0.9948, 0.9992, 0.6186], ["Si", 0.1687, 0.3405, 0.6177], ["Si", 0.3379, 0.6714, 0.6178], ["Si", 0.3297, 0.1646, 0.6194], ["Si", 0.4973, 0.5017, 0.6178], ["Si", 0.6654, 0.8378, 0.6184], ["Si", 0.4991, 0.0028, 0.6182], ["Si", 0.6665, 0.3367, 0.6179], ["Si", 0.8293, 0.6652, 0.6176], ["Si", 0.8332, 0.1658, 0.6189], ["C", 0.1691, 0.6712, 0.6049], ["C", 0.3326, 0.0016, 0.6043], ["C", 0.164, 0.1677, 0.6051], ["C", 0.3341, 0.5036, 0.6032], ["C", 0.5011, 0.8383, 0.6036], ["C", 0.4971, 0.3333, 0.6047], ["C", 0.6646, 0.6689, 0.6043], ["C", 0.8323, 0.0006, 0.6036], ["C", 0.667, 0.1696, 0.6048], ["C", 0.8316, 0.5016, 0.6033], ["C", 0.9991, 0.8333, 0.6054], ["C", 0.9992, 0.3353, 0.6047], ["Si", 0.1673, 0.6679, 0.5619], ["Si", 0.333, 0.0, 0.5617], ["Si", 0.1661, 0.1667, 0.5619], ["Si", 0.3335, 0.5006, 0.561], ["Si", 0.5002, 0.8343, 0.5613], ["Si", 0.4992, 0.3329, 0.5617], ["Si", 0.6662, 0.6672, 0.5615], ["Si", 0.8332, 0.0, 0.5613], ["Si", 0.6668, 0.1671, 0.5617], ["Si", 0.8329, 0.5001, 0.5611], ["Si", 0.9999, 0.8332, 0.5619], ["Si", 0.9996, 0.3334, 0.5618], ["C", 0.1667, 0.5, 0.5474], ["C", 0.3333, 0.8333, 0.5474], ["C", 0.1667, 1.0, 0.5474], ["C", 0.3333, 0.3333, 0.5474], ["C", 0.5, 0.6667, 0.5474], ["C", 0.5, 0.1667, 0.5474], ["C", 0.6667, 0.5, 0.5474], ["C", 0.8333, 0.8333, 0.5474], ["C", 0.6667, 1.0, 0.5474], ["C", 0.8333, 0.3333, 0.5474], ["C", 0.0, 0.6667, 0.5474], ["C", 0.0, 0.1667, 0.5474], ["Si", 0.1667, 0.5, 0.5046], ["Si", 0.3333, 0.8333, 0.5046], ["Si", 0.1667, 1.0, 0.5046], ["Si", 0.3333, 0.3333, 0.5046], ["Si", 0.5, 0.6667, 0.5046], ["Si", 0.5, 0.1667, 0.5046], ["Si", 0.6667, 0.5, 0.5046], ["Si", 0.8333, 0.8333, 0.5046], ["Si", 0.6667, 1.0, 0.5046], ["Si", 0.8333, 0.3333, 0.5046], ["Si", 0.0, 0.6667, 0.5046], ["Si", 0.0, 0.1667, 0.5046], ["C", 0.1667, 0.6667, 0.4904], ["C", 0.3333, 0.0, 0.4904], ["C", 0.1667, 0.1667, 0.4904], ["C", 0.3333, 0.5, 0.4904], ["C", 0.5, 0.8333, 0.4904], ["C", 0.5, 0.3333, 0.4904], ["C", 0.6667, 0.6667, 0.4904], ["C", 0.8333, 0.0, 0.4904], ["C", 0.6667, 0.1667, 0.4904], ["C", 0.8333, 0.5, 0.4904], ["C", 0.0, 0.8333, 0.4904], ["C", 0.0, 0.3333, 0.4904], ["Si", 0.1667, 0.6667, 0.4478], ["Si", 0.3333, 0.0, 0.4478], ["Si", 0.1667, 0.1667, 0.4478], ["Si", 0.3333, 0.5, 0.4478], ["Si", 0.5, 0.8333, 0.4478], ["Si", 0.5, 0.3333, 0.4478], ["Si", 0.6667, 0.6667, 0.4478], ["Si", 0.8333, 0.0, 0.4478], ["Si", 0.6667, 0.1667, 0.4478], ["Si", 0.8333, 0.5, 0.4478], ["Si", 0.0, 0.8333, 0.4478], ["Si", 0.0, 0.3333, 0.4478], ["C", 1.0, 0.5, 0.4338], ["C", 0.1667, 0.8333, 0.4338], ["C", 0.0, 0.0, 0.4338], ["C", 0.1667, 0.3333, 0.4338], ["C", 0.3333, 0.6667, 0.4338], ["C", 0.3333, 0.1667, 0.4338], ["C", 0.5, 0.5, 0.4338], ["C", 0.6667, 0.8333, 0.4338], ["C", 0.5, 1.0, 0.4338], ["C", 0.6667, 0.3333, 0.4338], ["C", 0.8333, 0.6667, 0.4338], ["C", 0.8333, 0.1667, 0.4338], ["Si", 1.0, 0.5, 0.391], ["Si", 0.1667, 0.8333, 0.391], ["Si", 0.0, 0.0, 0.391], ["Si", 0.1667, 0.3333, 0.391], ["Si", 0.3333, 0.6667, 0.391], ["Si", 0.3333, 0.1667, 0.391], ["Si", 0.5, 0.5, 0.391], ["Si", 0.6667, 0.8333, 0.391], ["Si", 0.5, 1.0, 0.391], ["Si", 0.6667, 0.3333, 0.391], ["Si", 0.8333, 0.6667, 0.391], ["Si", 0.8333, 0.1667, 0.391], ["C", 0.1667, 0.6667, 0.3768], ["C", 0.3333, 0.0, 0.3768], ["C", 0.1667, 0.1667, 0.3768], ["C", 0.3333, 0.5, 0.3768], ["C", 0.5, 0.8333, 0.3768], ["C", 0.5, 0.3333, 0.3768], ["C", 0.6667, 0.6667, 0.3768], ["C", 0.8333, 0.0, 0.3768], ["C", 0.6667, 0.1667, 0.3768], ["C", 0.8333, 0.5, 0.3768], ["C", 0.0, 0.8333, 0.3768], ["C", 0.0, 0.3333, 0.3768], ["H", 0.1667, 0.6667, 0.3527], ["H", 0.3333, 0.0, 0.3527], ["H", 0.1667, 0.1667, 0.3527], ["H", 0.3333, 0.5, 0.3527], ["H", 0.5, 0.8333, 0.3527], ["H", 0.5, 0.3333, 0.3527], ["H", 0.6667, 0.6667, 0.3527], ["H", 0.8333, 0.0, 0.3527], ["H", 0.6667, 0.1667, 0.3527], ["H", 0.8333, 0.5, 0.3527], ["H", 0.0, 0.8333, 0.3527], ["H", 0.0, 0.3333, 0.3527], ["Si", 0.0062, 0.5078, 0.9986], ["Si", 0.1751, 0.8367, 0.0013], ["Si", 0.0035, 0.0092, 0.9995], ["Si", 0.1704, 0.3369, 0.0027], ["Si", 0.3367, 0.6681, 0.0019], ["Si", 0.3353, 0.1686, 0.0025], ["Si", 0.5021, 0.5025, 0.9976], ["Si", 0.674, 0.8399, 0.9978], ["Si", 0.5033, 0.0092, 0.0006], ["Si", 0.6674, 0.3372, 0.9984], ["Si", 0.8379, 0.6701, 0.9981], ["Si", 0.8329, 0.1728, 0.9994], ["C", 0.1706, 0.6699, 0.0153], ["C", 0.3364, 0.0034, 0.0157], ["C", 0.1682, 0.1687, 0.0153], ["C", 0.3393, 0.5031, 0.0149], ["C", 0.5055, 0.8395, 0.0125], ["C", 0.5023, 0.338, 0.0134], ["C", 0.6692, 0.6694, 0.0119], ["C", 0.8365, 0.0056, 0.0136], ["C", 0.6686, 0.1731, 0.0145], ["C", 0.836, 0.5031, 0.0127], ["C", 0.0045, 0.839, 0.0122], ["C", 0.0021, 0.3382, 0.0134], ["Si", 0.1668, 0.6668, 0.0573], ["Si", 0.334, 0.0004, 0.0577], ["Si", 0.1663, 0.1664, 0.0576], ["Si", 0.3351, 0.5006, 0.0572], ["Si", 0.5016, 0.8348, 0.0563], ["Si", 0.5009, 0.3349, 0.0566], ["Si", 0.6668, 0.6668, 0.0558], ["Si", 0.8337, 0.0008, 0.0565], ["Si", 0.6671, 0.1682, 0.0568], ["Si", 0.8337, 0.5004, 0.056], ["Si", 0.0003, 0.8341, 0.0562], ["Si", 0.9998, 0.3343, 0.0565], ["C", 0.1667, 0.5, 0.0709], ["C", 0.3333, 0.8333, 0.0709], ["C", 0.1667, 1.0, 0.0709], ["C", 0.3333, 0.3333, 0.0709], ["C", 0.5, 0.6667, 0.0709], ["C", 0.5, 0.1667, 0.0709], ["C", 0.6667, 0.5, 0.0709], ["C", 0.8333, 0.8333, 0.0709], ["C", 0.6667, 1.0, 0.0709], ["C", 0.8333, 0.3333, 0.0709], ["C", 0.0, 0.6667, 0.0709], ["C", 0.0, 0.1667, 0.0709], ["Si", 0.1667, 0.5, 0.1136], ["Si", 0.3333, 0.8333, 0.1136], ["Si", 0.1667, 1.0, 0.1136], ["Si", 0.3333, 0.3333, 0.1136], ["Si", 0.5, 0.6667, 0.1136], ["Si", 0.5, 0.1667, 0.1136], ["Si", 0.6667, 0.5, 0.1136], ["Si", 0.8333, 0.8333, 0.1136], ["Si", 0.6667, 1.0, 0.1136], ["Si", 0.8333, 0.3333, 0.1136], ["Si", 0.0, 0.6667, 0.1136], ["Si", 0.0, 0.1667, 0.1136], ["C", 0.1667, 0.6667, 0.1278], ["C", 0.3333, 0.0, 0.1278], ["C", 0.1667, 0.1667, 0.1278], ["C", 0.3333, 0.5, 0.1278], ["C", 0.5, 0.8333, 0.1278], ["C", 0.5, 0.3333, 0.1278], ["C", 0.6667, 0.6667, 0.1278], ["C", 0.8333, 0.0, 0.1278], ["C", 0.6667, 0.1667, 0.1278], ["C", 0.8333, 0.5, 0.1278], ["C", 0.0, 0.8333, 0.1278], ["C", 0.0, 0.3333, 0.1278], ["Si", 0.1667, 0.6667, 0.1704], ["Si", 0.3333, 0.0, 0.1704], ["Si", 0.1667, 0.1667, 0.1704], ["Si", 0.3333, 0.5, 0.1704], ["Si", 0.5, 0.8333, 0.1704], ["Si", 0.5, 0.3333, 0.1704], ["Si", 0.6667, 0.6667, 0.1704], ["Si", 0.8333, 0.0, 0.1704], ["Si", 0.6667, 0.1667, 0.1704], ["Si", 0.8333, 0.5, 0.1704], ["Si", 0.0, 0.8333, 0.1704], ["Si", 0.0, 0.3333, 0.1704], ["C", 1.0, 0.5, 0.1845], ["C", 0.1667, 0.8333, 0.1845], ["C", 0.0, 0.0, 0.1845], ["C", 0.1667, 0.3333, 0.1845], ["C", 0.3333, 0.6667, 0.1845], ["C", 0.3333, 0.1667, 0.1845], ["C", 0.5, 0.5, 0.1845], ["C", 0.6667, 0.8333, 0.1845], ["C", 0.5, 1.0, 0.1845], ["C", 0.6667, 0.3333, 0.1845], ["C", 0.8333, 0.6667, 0.1845], ["C", 0.8333, 0.1667, 0.1845], ["Si", 1.0, 0.5, 0.2272], ["Si", 0.1667, 0.8333, 0.2272], ["Si", 0.0, 0.0, 0.2272], ["Si", 0.1667, 0.3333, 0.2272], ["Si", 0.3333, 0.6667, 0.2272], ["Si", 0.3333, 0.1667, 0.2272], ["Si", 0.5, 0.5, 0.2272], ["Si", 0.6667, 0.8333, 0.2272], ["Si", 0.5, 1.0, 0.2272], ["Si", 0.6667, 0.3333, 0.2272], ["Si", 0.8333, 0.6667, 0.2272], ["Si", 0.8333, 0.1667, 0.2272], ["C", 0.1667, 0.6667, 0.2414], ["C", 0.3333, 0.0, 0.2414], ["C", 0.1667, 0.1667, 0.2414], ["C", 0.3333, 0.5, 0.2414], ["C", 0.5, 0.8333, 0.2414], ["C", 0.5, 0.3333, 0.2414], ["C", 0.6667, 0.6667, 0.2414], ["C", 0.8333, 0.0, 0.2414], ["C", 0.6667, 0.1667, 0.2414], ["C", 0.8333, 0.5, 0.2414], ["C", 0.0, 0.8333, 0.2414], ["C", 0.0, 0.3333, 0.2414], ["H", 0.1667, 0.6667, 0.2656], ["H", 0.3333, 0.0, 0.2656], ["H", 0.1667, 0.1667, 0.2656], ["H", 0.3333, 0.5, 0.2656], ["H", 0.5, 0.8333, 0.2656], ["H", 0.5, 0.3333, 0.2656], ["H", 0.6667, 0.6667, 0.2656], ["H", 0.8333, 0.0, 0.2656], ["H", 0.6667, 0.1667, 0.2656], ["H", 0.8333, 0.5, 0.2656], ["H", 0.0, 0.8333, 0.2656], ["H", 0.0, 0.3333, 0.2656], ["O", 0.1711, 0.8543, 0.6573], ["Al", 0.3321, 0.0043, 0.6844], ["O", 0.1001, 0.7215, 0.9137], ["O", 0.4308, 0.1019, 0.7799], ["O", 0.2005, 0.6797, 0.8618], ["O", 0.8777, 0.4823, 0.8495], ["O", 0.6665, 0.2248, 0.814], ["O", 0.972, 0.1156, 0.7068], ["O", 0.1905, 0.3599, 0.6545], ["O", 0.7922, 0.0927, 0.8482], ["O", 0.365, 0.6399, 0.8055], ["O", 0.5088, 0.3514, 0.9022], ["O", 0.9876, 0.0677, 0.8093], ["Al", 0.1852, 0.6641, 0.9421], ["Sc", 0.7386, 0.6748, 0.7975], ["Al", 0.3256, 0.0015, 0.9426], ["O", 0.3887, 0.9298, 0.9143], ["O", 0.4934, 0.0003, 0.6558], ["Al", 0.0453, 0.932, 0.799], ["O", 0.9616, 0.837, 0.7642], ["O", 0.1877, 0.3324, 0.966], ["Sc", 0.6647, 0.1004, 0.9319], ["O", 0.8035, 0.0366, 0.9115], ["O", 0.6663, 0.3487, 0.6555], ["Al", 0.0064, 0.5102, 0.692], ["Al", 0.071, 0.9702, 0.8913], ["Al", 0.6518, 0.4959, 0.6716], ["Sc", 0.6221, 0.1277, 0.8528], ["O", 0.8126, 0.651, 0.6553], ["O", 0.6537, 0.3371, 0.9614], ["O", 0.3203, 0.4462, 0.8576], ["Al", 0.2966, 0.0095, 0.8385], ["Al", 0.1066, 0.2441, 0.795], ["O", 0.0554, 0.1139, 0.8777], ["Al", 0.9106, 0.1488, 0.8805], ["O", 0.1006, 0.2532, 0.7544], ["O", 0.8059, 0.5361, 0.7821], ["Sc", 0.6779, 0.1796, 0.6855], ["O", 0.6751, 0.2555, 0.7473], ["Al", 0.8193, 0.9891, 0.6819], ["O", 0.3199, 0.1513, 0.9653], ["Al", 0.5292, 0.7687, 0.7853], ["O", 0.8141, 0.1718, 0.9631], ["Al", 0.3266, 0.9095, 0.7778], ["O", 0.011, 0.0355, 0.961], ["O", 0.214, 0.058, 0.9179], ["Sc", 0.0345, 0.6913, 0.8385], ["Al", 0.3607, 0.2204, 0.7894], ["O", 0.9799, 0.9939, 0.6562], ["Al", 0.5539, 0.31, 0.7306], ["O", 0.7955, 0.1317, 0.7793], ["Al", 0.2735, 0.8373, 0.8842], ["Sc", 0.1652, 0.1872, 0.6813], ["O", 0.1583, 0.9073, 0.8666], ["Al", 0.6378, 0.6831, 0.7211], ["O", 0.3654, 0.8584, 0.702], ["O", 0.3664, 0.6762, 0.6542], ["O", 0.9264, 0.791, 0.8241], ["O", 0.0727, 0.3796, 0.809], ["Al", 0.6222, 0.4299, 0.9323], ["O", 0.4996, 0.9168, 0.7773], ["O", 0.997, 0.453, 0.7589], ["O", 0.2929, 0.555, 0.7527], ["Sc", 0.9065, 0.2579, 0.7401], ["Al", 0.5078, 0.8471, 0.6802], ["O", 0.6101, 0.6951, 0.7597], ["Al", 0.6154, 0.1268, 0.7777], ["O", 0.8419, 0.6738, 0.9613], ["O", 0.4912, 0.4948, 0.9588], ["O", 0.8231, 0.1466, 0.6553], ["O", 0.9942, 0.5165, 0.6536], ["O", 0.4771, 0.6825, 0.7042], ["Al", 0.1761, 0.5448, 0.7853], ["O", 0.6962, 0.8546, 0.961], ["O", 0.2962, 0.3707, 0.7057], ["Sc", 0.338, 0.2887, 0.8788], ["O", 0.25, 0.5742, 0.9162], ["Al", 0.8075, 0.031, 0.8114], ["O", 0.632, 0.501, 0.711], ["O", 0.6859, 0.8489, 0.8079], ["O", 0.5014, 0.5021, 0.6553], ["O", 0.4958, 0.0312, 0.9638], ["Sc", 0.8699, 0.4065, 0.8029], ["Al", 0.8462, 0.9341, 0.9367], ["Sc", 0.0461, 0.0253, 0.7395], ["O", 0.9709, 0.3395, 0.8865], ["O", 0.2565, 0.3299, 0.9163], ["O", 0.4264, 0.3261, 0.7537], ["O", 0.0277, 0.5348, 0.9624], ["Al", 0.295, 0.3886, 0.7457], ["O", 0.4862, 0.1699, 0.7023], ["Al", 0.3207, 0.5191, 0.6805], ["O", 0.2026, 0.8952, 0.8082], ["Sc", 0.1776, 0.4943, 0.8756], ["O", 0.0685, 0.6164, 0.8016], ["O", 0.1618, 0.0011, 0.7054], ["Sc", 0.9827, 0.8043, 0.6844], ["Al", 0.1925, 0.1841, 0.9432], ["O", 0.9798, 0.6473, 0.7097], ["O", 0.3493, 0.1888, 0.8335], ["O", 0.1808, 0.0869, 0.7771], ["Al", 0.3978, 0.5048, 0.8216], ["O", 0.5736, 0.5448, 0.8201], ["O", 0.3246, 0.6454, 0.9652], ["Al", 0.8389, 0.4032, 0.8859], ["O", 0.6686, 0.9961, 0.7006], ["O", 0.8004, 0.5136, 0.9119], ["Al", 0.3144, 0.485, 0.9416], ["O", 0.2993, 0.3528, 0.7968], ["Sc", 0.985, 0.6475, 0.7571], ["Al", 0.2984, 0.6945, 0.7251], ["O", 0.2224, 0.7584, 0.7546], ["O", 0.1852, 0.5531, 0.6996], ["O", 0.4185, 0.9673, 0.855], ["O", 0.6633, 0.8524, 0.6554], ["O", 0.3127, 0.1457, 0.6563], ["O", 0.8087, 0.8224, 0.7045], ["O", 0.6904, 0.2239, 0.8936], ["Al", 0.9283, 0.6863, 0.9266], ["O", 0.2036, 0.8381, 0.9642], ["O", 0.8687, 0.3355, 0.7023], ["O", 0.9166, 0.8427, 0.9126]]}, "structure_after_r2scan": {"lattice_angstrom": [[9.228, 5.328, 0.0], [-9.228, 5.328, 0.0], [0.0, 0.0, 44.326]], "sites_fractional": [["Si", 0.9973, 0.4983, 0.6183], ["Si", 0.1662, 0.8312, 0.62], ["Si", 0.992, 0.9932, 0.6186], ["Si", 0.1661, 0.3334, 0.6178], ["Si", 0.3357, 0.6647, 0.618], ["Si", 0.3274, 0.1587, 0.6196], ["Si", 0.4949, 0.4959, 0.6179], ["Si", 0.6633, 0.8315, 0.6182], ["Si", 0.4959, 0.9958, 0.6182], ["Si", 0.6644, 0.3304, 0.618], ["Si", 0.8265, 0.6587, 0.6178], ["Si", 0.8309, 0.1598, 0.6189], ["C", 0.1671, 0.6655, 0.6051], ["C", 0.3306, 0.9964, 0.6043], ["C", 0.162, 0.1621, 0.6052], ["C", 0.3317, 0.4977, 0.6034], ["C", 0.4987, 0.8323, 0.6037], ["C", 0.4953, 0.3283, 0.6049], ["C", 0.6626, 0.6637, 0.6044], ["C", 0.8303, 0.9953, 0.6035], ["C", 0.6646, 0.1637, 0.605], ["C", 0.83, 0.4962, 0.6034], ["C", 0.9966, 0.8278, 0.6056], ["C", 0.9972, 0.3301, 0.6049], ["Si", 0.1671, 0.667, 0.562], ["Si", 0.3328, 0.9992, 0.5617], ["Si", 0.1656, 0.1657, 0.562], ["Si", 0.3332, 0.4997, 0.5612], ["Si", 0.4998, 0.8333, 0.5614], ["Si", 0.4988, 0.3321, 0.5618], ["Si", 0.6659, 0.6663, 0.5616], ["Si", 0.8329, 0.9992, 0.5614], ["Si", 0.6663, 0.1662, 0.5618], ["Si", 0.8326, 0.4993, 0.5613], ["Si", 0.9994, 0.8321, 0.562], ["Si", 0.9993, 0.3325, 0.5619], ["C", 0.1667, 0.5, 0.5474], ["C", 0.3333, 0.8333, 0.5474], ["C", 0.1667, 1.0, 0.5474], ["C", 0.3333, 0.3333, 0.5474], ["C", 0.5, 0.6667, 0.5474], ["C", 0.5, 0.1667, 0.5474], ["C", 0.6667, 0.5, 0.5474], ["C", 0.8333, 0.8333, 0.5474], ["C", 0.6667, 1.0, 0.5474], ["C", 0.8333, 0.3333, 0.5474], ["C", 0.0, 0.6667, 0.5474], ["C", 0.0, 0.1667, 0.5474], ["Si", 0.1667, 0.5, 0.5046], ["Si", 0.3333, 0.8333, 0.5046], ["Si", 0.1667, 1.0, 0.5046], ["Si", 0.3333, 0.3333, 0.5046], ["Si", 0.5, 0.6667, 0.5046], ["Si", 0.5, 0.1667, 0.5046], ["Si", 0.6667, 0.5, 0.5046], ["Si", 0.8333, 0.8333, 0.5046], ["Si", 0.6667, 1.0, 0.5046], ["Si", 0.8333, 0.3333, 0.5046], ["Si", 0.0, 0.6667, 0.5046], ["Si", 0.0, 0.1667, 0.5046], ["C", 0.1667, 0.6667, 0.4904], ["C", 0.3333, 0.0, 0.4904], ["C", 0.1667, 0.1667, 0.4904], ["C", 0.3333, 0.5, 0.4904], ["C", 0.5, 0.8333, 0.4904], ["C", 0.5, 0.3333, 0.4904], ["C", 0.6667, 0.6667, 0.4904], ["C", 0.8333, 0.0, 0.4904], ["C", 0.6667, 0.1667, 0.4904], ["C", 0.8333, 0.5, 0.4904], ["C", 0.0, 0.8333, 0.4904], ["C", 0.0, 0.3333, 0.4904], ["Si", 0.1667, 0.6667, 0.4478], ["Si", 0.3333, 0.0, 0.4478], ["Si", 0.1667, 0.1667, 0.4478], ["Si", 0.3333, 0.5, 0.4478], ["Si", 0.5, 0.8333, 0.4478], ["Si", 0.5, 0.3333, 0.4478], ["Si", 0.6667, 0.6667, 0.4478], ["Si", 0.8333, 0.0, 0.4478], ["Si", 0.6667, 0.1667, 0.4478], ["Si", 0.8333, 0.5, 0.4478], ["Si", 0.0, 0.8333, 0.4478], ["Si", 0.0, 0.3333, 0.4478], ["C", 1.0, 0.5, 0.4338], ["C", 0.1667, 0.8333, 0.4338], ["C", 0.0, 0.0, 0.4338], ["C", 0.1667, 0.3333, 0.4338], ["C", 0.3333, 0.6667, 0.4338], ["C", 0.3333, 0.1667, 0.4338], ["C", 0.5, 0.5, 0.4338], ["C", 0.6667, 0.8333, 0.4338], ["C", 0.5, 1.0, 0.4338], ["C", 0.6667, 0.3333, 0.4338], ["C", 0.8333, 0.6667, 0.4338], ["C", 0.8333, 0.1667, 0.4338], ["Si", 1.0, 0.5, 0.391], ["Si", 0.1667, 0.8333, 0.391], ["Si", 0.0, 0.0, 0.391], ["Si", 0.1667, 0.3333, 0.391], ["Si", 0.3333, 0.6667, 0.391], ["Si", 0.3333, 0.1667, 0.391], ["Si", 0.5, 0.5, 0.391], ["Si", 0.6667, 0.8333, 0.391], ["Si", 0.5, 1.0, 0.391], ["Si", 0.6667, 0.3333, 0.391], ["Si", 0.8333, 0.6667, 0.391], ["Si", 0.8333, 0.1667, 0.391], ["C", 0.1667, 0.6667, 0.3768], ["C", 0.3333, 0.0, 0.3768], ["C", 0.1667, 0.1667, 0.3768], ["C", 0.3333, 0.5, 0.3768], ["C", 0.5, 0.8333, 0.3768], ["C", 0.5, 0.3333, 0.3768], ["C", 0.6667, 0.6667, 0.3768], ["C", 0.8333, 0.0, 0.3768], ["C", 0.6667, 0.1667, 0.3768], ["C", 0.8333, 0.5, 0.3768], ["C", 0.0, 0.8333, 0.3768], ["C", 0.0, 0.3333, 0.3768], ["H", 0.1667, 0.6667, 0.3527], ["H", 0.3333, 0.0, 0.3527], ["H", 0.1667, 0.1667, 0.3527], ["H", 0.3333, 0.5, 0.3527], ["H", 0.5, 0.8333, 0.3527], ["H", 0.5, 0.3333, 0.3527], ["H", 0.6667, 0.6667, 0.3527], ["H", 0.8333, 0.0, 0.3527], ["H", 0.6667, 0.1667, 0.3527], ["H", 0.8333, 0.5, 0.3527], ["H", 0.0, 0.8333, 0.3527], ["H", 0.0, 0.3333, 0.3527], ["Si", 0.0052, 0.5111, 0.9974], ["Si", 0.1733, 0.8353, 0.0013], ["Si", 0.0046, 0.0053, 0.9999], ["Si", 0.1685, 0.3338, 0.0018], ["Si", 0.3339, 0.6652, 0.0021], ["Si", 0.3362, 0.1672, 0.0021], ["Si", 0.4975, 0.5021, 0.9981], ["Si", 0.6722, 0.8381, 0.9985], ["Si", 0.5028, 0.0064, 0.0004], ["Si", 0.6655, 0.3348, 0.9973], ["Si", 0.8359, 0.6712, 0.9983], ["Si", 0.8341, 0.1714, 0.9997], ["C", 0.1689, 0.6689, 0.0153], ["C", 0.3366, 0.0021, 0.0155], ["C", 0.1686, 0.1674, 0.0151], ["C", 0.3345, 0.5001, 0.0155], ["C", 0.504, 0.837, 0.0127], ["C", 0.5019, 0.3371, 0.0132], ["C", 0.668, 0.669, 0.0123], ["C", 0.8371, 0.0041, 0.0136], ["C", 0.6686, 0.1715, 0.0141], ["C", 0.8341, 0.5027, 0.0117], ["C", 0.0036, 0.8367, 0.0131], ["C", 0.002, 0.3396, 0.0125], ["Si", 0.1663, 0.6664, 0.0572], ["Si", 0.3341, 0.0001, 0.0574], ["Si", 0.1666, 0.1663, 0.0573], ["Si", 0.3337, 0.4996, 0.0573], ["Si", 0.5013, 0.8343, 0.0563], ["Si", 0.5008, 0.3344, 0.0562], ["Si", 0.6666, 0.6668, 0.0558], ["Si", 0.8339, 0.0005, 0.0564], ["Si", 0.6668, 0.1679, 0.0565], ["Si", 0.8333, 0.5001, 0.0556], ["Si", 0.0004, 0.8338, 0.0564], ["Si", 0.0, 0.3351, 0.0561], ["C", 0.1667, 0.5, 0.0709], ["C", 0.3333, 0.8333, 0.0709], ["C", 0.1667, 1.0, 0.0709], ["C", 0.3333, 0.3333, 0.0709], ["C", 0.5, 0.6667, 0.0709], ["C", 0.5, 0.1667, 0.0709], ["C", 0.6667, 0.5, 0.0709], ["C", 0.8333, 0.8333, 0.0709], ["C", 0.6667, 1.0, 0.0709], ["C", 0.8333, 0.3333, 0.0709], ["C", 0.0, 0.6667, 0.0709], ["C", 0.0, 0.1667, 0.0709], ["Si", 0.1667, 0.5, 0.1136], ["Si", 0.3333, 0.8333, 0.1136], ["Si", 0.1667, 1.0, 0.1136], ["Si", 0.3333, 0.3333, 0.1136], ["Si", 0.5, 0.6667, 0.1136], ["Si", 0.5, 0.1667, 0.1136], ["Si", 0.6667, 0.5, 0.1136], ["Si", 0.8333, 0.8333, 0.1136], ["Si", 0.6667, 1.0, 0.1136], ["Si", 0.8333, 0.3333, 0.1136], ["Si", 0.0, 0.6667, 0.1136], ["Si", 0.0, 0.1667, 0.1136], ["C", 0.1667, 0.6667, 0.1278], ["C", 0.3333, 0.0, 0.1278], ["C", 0.1667, 0.1667, 0.1278], ["C", 0.3333, 0.5, 0.1278], ["C", 0.5, 0.8333, 0.1278], ["C", 0.5, 0.3333, 0.1278], ["C", 0.6667, 0.6667, 0.1278], ["C", 0.8333, 0.0, 0.1278], ["C", 0.6667, 0.1667, 0.1278], ["C", 0.8333, 0.5, 0.1278], ["C", 0.0, 0.8333, 0.1278], ["C", 0.0, 0.3333, 0.1278], ["Si", 0.1667, 0.6667, 0.1704], ["Si", 0.3333, 0.0, 0.1704], ["Si", 0.1667, 0.1667, 0.1704], ["Si", 0.3333, 0.5, 0.1704], ["Si", 0.5, 0.8333, 0.1704], ["Si", 0.5, 0.3333, 0.1704], ["Si", 0.6667, 0.6667, 0.1704], ["Si", 0.8333, 0.0, 0.1704], ["Si", 0.6667, 0.1667, 0.1704], ["Si", 0.8333, 0.5, 0.1704], ["Si", 0.0, 0.8333, 0.1704], ["Si", 0.0, 0.3333, 0.1704], ["C", 1.0, 0.5, 0.1845], ["C", 0.1667, 0.8333, 0.1845], ["C", 0.0, 0.0, 0.1845], ["C", 0.1667, 0.3333, 0.1845], ["C", 0.3333, 0.6667, 0.1845], ["C", 0.3333, 0.1667, 0.1845], ["C", 0.5, 0.5, 0.1845], ["C", 0.6667, 0.8333, 0.1845], ["C", 0.5, 1.0, 0.1845], ["C", 0.6667, 0.3333, 0.1845], ["C", 0.8333, 0.6667, 0.1845], ["C", 0.8333, 0.1667, 0.1845], ["Si", 1.0, 0.5, 0.2272], ["Si", 0.1667, 0.8333, 0.2272], ["Si", 0.0, 0.0, 0.2272], ["Si", 0.1667, 0.3333, 0.2272], ["Si", 0.3333, 0.6667, 0.2272], ["Si", 0.3333, 0.1667, 0.2272], ["Si", 0.5, 0.5, 0.2272], ["Si", 0.6667, 0.8333, 0.2272], ["Si", 0.5, 1.0, 0.2272], ["Si", 0.6667, 0.3333, 0.2272], ["Si", 0.8333, 0.6667, 0.2272], ["Si", 0.8333, 0.1667, 0.2272], ["C", 0.1667, 0.6667, 0.2414], ["C", 0.3333, 0.0, 0.2414], ["C", 0.1667, 0.1667, 0.2414], ["C", 0.3333, 0.5, 0.2414], ["C", 0.5, 0.8333, 0.2414], ["C", 0.5, 0.3333, 0.2414], ["C", 0.6667, 0.6667, 0.2414], ["C", 0.8333, 0.0, 0.2414], ["C", 0.6667, 0.1667, 0.2414], ["C", 0.8333, 0.5, 0.2414], ["C", 0.0, 0.8333, 0.2414], ["C", 0.0, 0.3333, 0.2414], ["H", 0.1667, 0.6667, 0.2656], ["H", 0.3333, 0.0, 0.2656], ["H", 0.1667, 0.1667, 0.2656], ["H", 0.3333, 0.5, 0.2656], ["H", 0.5, 0.8333, 0.2656], ["H", 0.5, 0.3333, 0.2656], ["H", 0.6667, 0.6667, 0.2656], ["H", 0.8333, 0.0, 0.2656], ["H", 0.6667, 0.1667, 0.2656], ["H", 0.8333, 0.5, 0.2656], ["H", 0.0, 0.8333, 0.2656], ["H", 0.0, 0.3333, 0.2656], ["O", 0.1689, 0.844, 0.6574], ["Al", 0.3293, 0.9863, 0.6843], ["O", 0.099, 0.6945, 0.911], ["O", 0.428, 0.0752, 0.7794], ["O", 0.2084, 0.6525, 0.8608], ["O", 0.8862, 0.4413, 0.8508], ["O", 0.6601, 0.1958, 0.8156], ["O", 0.9639, 0.096, 0.7076], ["O", 0.1874, 0.3464, 0.6547], ["O", 0.7908, 0.074, 0.851], ["O", 0.3665, 0.6105, 0.8059], ["O", 0.5071, 0.271, 0.8964], ["O", 0.9827, 0.0396, 0.81], ["Al", 0.2079, 0.6759, 0.9402], ["Sc", 0.7427, 0.6512, 0.7976], ["Al", 0.3293, 0.989, 0.9427], ["O", 0.364, 0.8704, 0.9186], ["O", 0.4877, 0.9871, 0.6559], ["Al", 0.0444, 0.9048, 0.7999], ["O", 0.957, 0.8094, 0.7651], ["O", 0.1794, 0.3193, 0.9649], ["Sc", 0.6788, 0.0362, 0.936], ["O", 0.8221, 0.9976, 0.9125], ["O", 0.6621, 0.3377, 0.6556], ["Al", 0.0054, 0.4925, 0.692], ["Al", 0.0744, 0.9373, 0.8918], ["Al", 0.6467, 0.4831, 0.6718], ["Sc", 0.6245, 0.1254, 0.8566], ["O", 0.8074, 0.6396, 0.6555], ["O", 0.6531, 0.3287, 0.9607], ["O", 0.3288, 0.4163, 0.8576], ["Al", 0.3022, 0.981, 0.8389], ["Al", 0.1039, 0.2143, 0.7951], ["O", 0.067, 0.0849, 0.8766], ["Al", 0.9192, 0.1135, 0.8813], ["O", 0.098, 0.2255, 0.7544], ["O", 0.8083, 0.509, 0.7833], ["Sc", 0.6757, 0.1648, 0.6848], ["O", 0.6719, 0.2308, 0.7482], ["Al", 0.8152, 0.973, 0.6818], ["O", 0.3224, 0.1435, 0.965], ["Al", 0.5312, 0.7449, 0.787], ["O", 0.8202, 0.1663, 0.9632], ["Al", 0.3268, 0.883, 0.778], ["O", 0.014, 0.017, 0.9612], ["O", 0.2192, 0.0397, 0.9175], ["Sc", 0.0355, 0.659, 0.8393], ["Al", 0.3556, 0.1906, 0.7895], ["O", 0.975, 0.9837, 0.6563], ["Al", 0.5512, 0.2864, 0.7312], ["O", 0.7948, 0.1124, 0.7813], ["Al", 0.2686, 0.8042, 0.8847], ["Sc", 0.1598, 0.1696, 0.6815], ["O", 0.1629, 0.879, 0.8665], ["Al", 0.6348, 0.6649, 0.7216], ["O", 0.3606, 0.8392, 0.7022], ["O", 0.3658, 0.6651, 0.6544], ["O", 0.9298, 0.7612, 0.8247], ["O", 0.0713, 0.3512, 0.8086], ["Al", 0.6484, 0.3271, 0.9216], ["O", 0.4999, 0.8918, 0.7785], ["O", 0.9955, 0.4268, 0.759], ["O", 0.2896, 0.5273, 0.7527], ["Sc", 0.9013, 0.2327, 0.7398], ["Al", 0.5036, 0.8313, 0.6801], ["O", 0.6119, 0.6767, 0.7603], ["Al", 0.6124, 0.1019, 0.7787], ["O", 0.847, 0.6937, 0.961], ["O", 0.4761, 0.5024, 0.9618], ["O", 0.8193, 0.1358, 0.6552], ["O", 0.9908, 0.5068, 0.654], ["O", 0.4744, 0.6663, 0.7048], ["Al", 0.1776, 0.5178, 0.7856], ["O", 0.6953, 0.8574, 0.9609], ["O", 0.2944, 0.3518, 0.7053], ["Sc", 0.3297, 0.2478, 0.8785], ["O", 0.2574, 0.5601, 0.9163], ["Al", 0.8045, 0.0092, 0.8138], ["O", 0.6282, 0.4843, 0.7114], ["O", 0.6868, 0.826, 0.8097], ["O", 0.4965, 0.4926, 0.6557], ["O", 0.4994, 0.0202, 0.963], ["Sc", 0.8718, 0.3739, 0.8032], ["Al", 0.8522, 0.8797, 0.939], ["Sc", 0.0372, 0.9991, 0.7401], ["O", 0.9923, 0.306, 0.8878], ["O", 0.2741, 0.3176, 0.9165], ["O", 0.421, 0.299, 0.7537], ["O", 0.0236, 0.552, 0.9608], ["Al", 0.291, 0.3622, 0.7453], ["O", 0.4831, 0.151, 0.7024], ["Al", 0.3204, 0.5018, 0.6799], ["O", 0.2061, 0.8676, 0.8087], ["Sc", 0.1953, 0.4715, 0.8763], ["O", 0.069, 0.588, 0.8019], ["O", 0.1559, 0.9831, 0.7057], ["Sc", 0.9796, 0.7843, 0.6847], ["Al", 0.1941, 0.1701, 0.9429], ["O", 0.9783, 0.6288, 0.7101], ["O", 0.3464, 0.1574, 0.833], ["O", 0.1751, 0.0578, 0.7775], ["Al", 0.4, 0.4743, 0.8213], ["O", 0.5753, 0.5162, 0.8186], ["O", 0.3192, 0.6415, 0.9658], ["Al", 0.8739, 0.3776, 0.8878], ["O", 0.6647, 0.9811, 0.7004], ["O", 0.8198, 0.4797, 0.9115], ["Al", 0.3167, 0.4726, 0.9424], ["O", 0.2957, 0.3222, 0.7974], ["Sc", 0.9844, 0.6204, 0.7579], ["Al", 0.2998, 0.6725, 0.7251], ["O", 0.2229, 0.7323, 0.755], ["O", 0.1837, 0.5337, 0.6995], ["O", 0.4278, 0.9518, 0.8586], ["O", 0.6608, 0.8413, 0.6554], ["O", 0.3087, 0.135, 0.6565], ["O", 0.8061, 0.8054, 0.7051], ["O", 0.7123, 0.2073, 0.9019], ["Al", 0.9352, 0.6487, 0.9304], ["O", 0.1978, 0.8355, 0.9643], ["O", 0.8668, 0.3185, 0.7026], ["O", 0.9237, 0.8057, 0.9119]]}, "definitions": "The barrier for holes is the channel's valence edge less the insulator's, and that for electrons is the insulator's conduction edge less the channel's. By our own rule, the glass's valence edge passes over one filled level for every 20 anions, which in oxides usually puts it 0.2 to 0.7 eV under the highest, and with nitrogen can put it further. Its conduction edge passes over up to as many empty levels that are spread over fewer than ten atoms.", "run_times": ["r²SCAN and HSE06 on the channel's crystal (8 atoms): 8 s on 16 vCPUs (Intel Xeon).", "melt, quench and vibrations of the glass with PET-MAD, 6 runs (115 atoms): 1,125 to 2,298 s each on 4 vCPUs (AMD EPYC, Intel Xeon).", "r²SCAN relaxation of the glass in the DFT code, 6 runs (115 atoms): 76 to 217 s each on 16 vCPUs (AMD EPYC, Intel Xeon).", "levels of the glass in the DFT code, once with HSE06 and twice with dielectric-dependent PBE0, 6 runs (115 atoms): 185 to 466 s each on 16 vCPUs (AMD EPYC, Intel Xeon).", "melt and quench of the insulator on the channel with PET-MAD, 10 runs (290 atoms): 690 to 1,707 s each on 16 vCPUs (AMD EPYC, Intel Xeon).", "r²SCAN relaxation of the stack in the DFT code, 10 runs (386 atoms): 160 to 316 s each on 16 vCPUs (AMD EPYC, Intel Xeon)."]}